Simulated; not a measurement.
{"formula": "Sc2Te3", "space_group": "R-3c", "property": "electric field gradients and quadrupole couplings", "method": {"name": "r²SCAN+rVV10", "program": "dft", "known_error": "In our tests on 74 crystals, 83 quadrupole couplings of various elements lay typically 10% from the measured ones, and within 25% four times in five, though small ones can be far off."}, "notes": ["The gradients are for atoms at rest. Vzz is the tensor's principal value of largest size. A coupling is the size of eQVzz/h, for the isotope's tabulated quadrupole moment Q (Stone, IAEA, INDC(NDS)-0833, 2021).", "Spin–orbit coupling is left out, which can move the gradients at and beside Te. In our tests it moved some heavy elements' by next to nothing, and Bi's in Bi₂Se₃ by over half.", "The remaining notes are on the crystal's structure and ground state.", "Without spin–orbit coupling, a narrow gap in r²SCAN+rVV10 of a compound of Sb, Te, Hg or Tl can be too wide as well as too narrow.", "With spin–orbit coupling a gap in r²SCAN+rVV10 is usually too narrow, so it needn't be nearer the real one than the gap without."], "structure": {"cell": {"a": 7.229, "c": 19.929}, "sites": [["Sc", "12c", 0, 0, 0.1605], ["Te", "18e", 0.3217, 0, 0.25]], "relaxed_in": "r²SCAN+rVV10", "starting_structure": "a calculated one from the Alexandria database"}, "values": {"sites": {"Sc": {"Vzz_1e21_V_per_m2": -0.54, "asymmetry": 0.0, "Vzz_axis": "along c", "isotope": "45Sc", "quadrupole_coupling_size_MHz": 2.89, "highest_NQR_line_MHz": 0.618}, "Te": {"Vzz_1e21_V_per_m2": -9.33, "asymmetry": 0.04}}}, "ground_state": {"method": "r²SCAN+rVV10", "program": "dft", "energy_above_hull_meV_per_atom": 37, "magnetic_order": "none"}, "notes_on_the_results": {"notes": ["The remaining notes are on the crystal's structure and ground state.", "The crystal lies 37 meV per atom above another structure of this formula, a measured one (COD 9008008) in space group Fddd."]}, "run_times": {"this_property": ["r²SCAN+rVV10 single point with electric field gradients (10 atoms, 5×5×5 k-mesh): 17 s on 4 vCPUs (AMD EPYC)."]}}